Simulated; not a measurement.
{"title": "Sc dissolved in TaSi₂", "series": ["Guests in TaSi₂, on the Si site", "Guests in TaSi₂, on the Ta site", "Sc in silicides, on a metal's site", "Sc in silicides, on a non-metal's site"], "method": "Plane-wave PAW DFT in our DFT code, in a neutral periodic cell of the ideal crystal, of fixed size, at 0 K, with no zero-point energy or spin–orbit coupling. The learned potentials PET-MAD-S 1.6 and PET-OMat-S 1.0 proposed starting structures, and give none of the values. r²SCAN relaxed them with quicker settings: a 2×2×2 k-mesh, a smearing of 0.2 eV, coarser grids, larger cores for a host's late metals, and plane waves that fade out around 390 eV. r²SCAN's energies are single points at those structures, on a 5×5×5 mesh (interpolated from a coarser one) with that cutoff at 390 eV and a search for lower electronic and magnetic states, and are extrapolated from a smearing of 0.1 eV to none. PBEsol, RPBE and optB86b-vdW gave single points on the coarse mesh, with spin only where r²SCAN has moments and with those structures stretched to each one's own lattice, and take r²SCAN's correction for the mesh. Tantalum has 13 valence electrons.", "definitions": "A solution energy is that of putting one guest atom in the crystal, and is positive where that costs energy. The guest comes from hexagonal close-packed Sc. A removed host atom goes to a reservoir at either of two limits. Each is where the host meets that pure element (body-centred cubic Ta; diamond-cubic Si) or, if that comes first, where the other element's vacancies cost nothing. Each method has its own limits, which are named as in r²SCAN. These are outer bounds, which ignore antisites, the host's other compounds and any that the guest would form. A relaxation volume is by how much the defect would swell the crystal at a fixed shape (which the bulk modulus also assumes), from the cell's pressure. The strain energy is roughly what that swelling would take off the solution energy, and hasn't been taken off. A route's highest saddle includes the making of any vacancy, and so is its activation energy in equilibrium, along its easiest direction. Routes and sites that aren't listed aren't compared, and may be lower.", "known_errors": "These solution energies haven't been checked against measurements. In compounds, activation energies were on average 51% off the measured ones, and 9 of 10 were too high. That misses our mark for the values. In tests, a final mesh 1.6 times as dense moved 9 solution energies by 0.03 eV on average (0.9% of their size, and 0.06 eV at most). Cells of twice the size moved 15 solution energies by 0.05 eV on average (1.4% of their size, and 0.19 eV at most). VASP in our DFT code's place moved 9 solution energies by 0.01 eV on average (0.3% of their size, and 0.03 eV at most).", "doubts": ["Some of these results are doubtful; see the notes after them."], "host": {"name": "TaSi₂", "structure": "CrSi₂ type", "space_group": "P6_222 (180)", "r²SCAN lattice constants, Å": [4.777, 4.777, 6.556], "r²SCAN bulk modulus, GPa": 196, "supercell": "162 sites, at least 13.11 Å from their images", "formation energy, eV per atom": {"r²SCAN": -0.46, "PBEsol": -0.58, "RPBE": -0.44, "optB86b-vdW": -0.45}, "r²SCAN mean Bader charges, e": {"Ta": 0.94, "Si": -0.47}, "r²SCAN chemical potentials, in eV from the pure elements'": {"Ta-rich": {"Ta": 0.0, "Si": -0.69}, "Si-rich": {"Ta": -1.38, "Si": 0.0}}}, "sites": {"on the Ta site": {"solution energy, eV": {"against pure Ta": {"r²SCAN": 0.24, "PBEsol": 0.09, "RPBE": 0.16, "optB86b-vdW": -0.03}, "Ta-rich": {"r²SCAN": 0.24, "PBEsol": 0.09, "RPBE": 0.16, "optB86b-vdW": -0.03}, "Si-rich": {"r²SCAN": -1.14, "PBEsol": -1.66, "RPBE": -1.17, "optB86b-vdW": -1.39}}, "agreement": "r²SCAN, PBEsol, RPBE and optB86b-vdW put its value against pure Ta from -0.03 to 0.24 eV, a spread of 112% of r²SCAN's value, and differ on its sign.", "in r²SCAN": {"guest's nearest atoms' distances, Å": {"Si": [2.62, 2.62, 2.62, 2.62, 2.73, 2.73, 2.73, 2.73, 2.85, 2.85], "Ta": [3.24, 3.24, 3.24, 3.24]}, "guest's Bader charge, e": 1.37, "guest's Bader volume, Å³": 9.5, "guest's moment, μB": 0.0, "relaxation volume, Å³": 4.1, "those distances in the perfect crystal, Å": {"Si": [2.6, 2.6, 2.6, 2.6, 2.72, 2.72, 2.72, 2.72, 2.83, 2.83], "Ta": [3.24, 3.24, 3.24, 3.24]}, "guest's distance from the site, Å": 0.0, "largest move of a host atom, Å": 0.03, "strain energy of the fixed cell, eV": 0.0, "atoms around the guest (x y z from it, Å)": "Si -1.23 -0.67 2.21; Si 1.23 0.67 2.21; Si 1.24 -0.67 -2.21; Si -1.24 0.67 -2.21; Si 2.40 -1.30 0.00; Si -2.40 1.30 0.00; Si -2.40 -1.30 0.00; Si 2.40 1.30 0.00; Si 0.00 2.85 0.00; Si 0.00 -2.85 0.00; Ta -1.19 -2.07 -2.19; Ta 1.19 2.07 -2.19; Ta -1.19 2.07 2.19; Ta 1.19 -2.07 2.19"}}, "on the Si site": {"solution energy, eV": {"against pure Si": {"r²SCAN": 1.32, "PBEsol": 1.5, "RPBE": 1.32, "optB86b-vdW": 1.16}, "Ta-rich": {"r²SCAN": 0.63, "PBEsol": 0.63, "RPBE": 0.65, "optB86b-vdW": 0.48}, "Si-rich": {"r²SCAN": 1.32, "PBEsol": 1.5, "RPBE": 1.32, "optB86b-vdW": 1.16}}, "agreement": "r²SCAN, PBEsol, RPBE and optB86b-vdW put its value against pure Si from 1.16 to 1.50 eV, a spread of 26% of r²SCAN's value.", "in r²SCAN": {"guest's nearest atoms' distances, Å": {"Si": [2.64, 2.64, 2.74, 2.78, 2.78, 3.12, 3.12, 3.22, 3.22], "Ta": [2.74, 2.74, 2.83, 2.84, 2.89]}, "guest's Bader charge, e": 1.38, "guest's Bader volume, Å³": 9.6, "guest's moment, μB": 0.0, "relaxation volume, Å³": 10.2, "those distances in the perfect crystal, Å": {"Si": [2.55, 2.55, 2.62, 2.83, 2.83, 3.15, 3.15], "Ta": [2.6, 2.6, 2.72, 2.72, 2.83]}, "guest's distance from the site, Å": 0.05, "largest move of a host atom, Å": 0.15, "strain energy of the fixed cell, eV": 0.03, "atoms around the guest (x y z from it, Å)": "Si -1.22 0.65 2.25; Si -0.04 -1.39 -2.25; Ta 1.26 -0.72 2.32; Ta 0.00 1.45 -2.32; Si -2.37 -1.37 0.00; Si 0.08 2.78 -0.04; Si 2.44 -1.32 0.03; Ta -2.45 1.42 0.03; Ta 0.00 -2.84 -0.03; Ta 2.50 1.44 0.00; Si -1.14 -1.96 2.15; Si -2.27 -0.01 -2.15; Si 2.38 -0.01 -2.17; Si 1.18 2.07 2.17"}}}, "compared": {"Ta-rich": {"lowest of these sites": {"r²SCAN": "Ta site", "PBEsol": "Ta site", "RPBE": "Ta site", "optB86b-vdW": "Ta site"}, "each route's highest saddle over the guest on its lowest site, eV": {"by Ta vacancies": {"r²SCAN": 8.86, "PBEsol": 8.91, "RPBE": 8.23, "optB86b-vdW": 8.52}}}, "Si-rich": {"lowest of these sites": {"r²SCAN": "Ta site", "PBEsol": "Ta site", "RPBE": "Ta site", "optB86b-vdW": "Ta site"}, "each route's highest saddle over the guest on its lowest site, eV": {"by Ta vacancies": {"r²SCAN": 7.48, "PBEsol": 7.17, "RPBE": 6.89, "optB86b-vdW": 7.16}}}}, "notes_on_the_results": {"doubts": ["The route by Ta vacancies has doubts, which its own record lists."]}, "run_times": ["r²SCAN relaxation of the perfect supercell, in our DFT code (162 atoms): 145 s on 16 vCPUs (AMD EPYC).", "r²SCAN single points at the full cutoff, on the fine mesh with a search for lower electronic states, and on the coarse mesh, in our DFT code (162 atoms): 557 s on 32 vCPUs (AMD EPYC).", "single points in PBEsol, RPBE, optB86b-vdW, in our DFT code (162 atoms): 196 s on 8 vCPUs (AMD EPYC).", "relaxations of a reference crystal or molecule in each functional, in our DFT code, 8 runs (1 to 9 atoms): 5 to 43 s each on 8 vCPUs (AMD EPYC).", "a search for single sites' forms with the learned potential PET-OMat-S 1.0, which only proposes structures, 2 runs (162 atoms): 56 to 66 s each on 4 vCPUs (AMD EPYC, Intel Xeon).", "r²SCAN relaxations of one site, in our DFT code, 2 runs (162 atoms): 92 to 93 s each on 8 vCPUs (AMD EPYC).", "r²SCAN single points at the full cutoff, on the fine mesh with a search for lower electronic states, and on the coarse mesh, in our DFT code, 2 runs (162 atoms): 34 to 44 s each on one H100.", "single points in PBEsol, RPBE, optB86b-vdW, in our DFT code, 2 runs (162 atoms): 14 to 16 s each on one H100."]}